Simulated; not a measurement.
{"formula": "La2Pd3Zn6", "space_group": "P-62m", "property": "electric field gradients and quadrupole couplings", "method": {"name": "r²SCAN", "program": "our DFT code", "known_error": "In our tests on 74 crystals, 83 quadrupole couplings of various elements lay typically 10% from the measured ones, and within 25% four times in five, though small ones can be far off."}, "notes": ["The gradients are for atoms at rest. Vzz is the tensor's principal value of largest size. A coupling is the size of eQVzz/h, for the isotope's tabulated quadrupole moment Q (Stone, IAEA, INDC(NDS)-0833, 2021). A site's number counts its element's sites in the structure's order.", "The gradient at Pd is what is left of large parts that cancel. In our repeats of gradients over 0.3 × 10²¹ V/m² that passed our other checks, our DFT code's and VASP's sizes differed by over a quarter at 3 of 36 sites of Pd and 12 of 55 of Pt."], "caution": "Some of these results are doubtful; see the notes after them.", "values": {"sites": {"La": {"Vzz_1e21_V_per_m2": 2.49, "asymmetry": 0.0, "Vzz_axis": "along c", "isotope": "139La", "quadrupole_coupling_size_MHz": 12.4, "highest_NQR_line_MHz": 2.66}, "Pd": {"Vzz_1e21_V_per_m2": -10.2, "asymmetry": 0.72, "isotope": "105Pd", "quadrupole_coupling_size_MHz": 163, "highest_NQR_line_MHz": 45.2}, "Zn1": {"Vzz_1e21_V_per_m2": 3.09, "asymmetry": 0.68, "isotope": "67Zn", "quadrupole_coupling_size_MHz": 9.12, "highest_NQR_line_MHz": 2.55}, "Zn2": {"Vzz_1e21_V_per_m2": 2.73, "asymmetry": 0.42, "isotope": "67Zn", "quadrupole_coupling_size_MHz": 8.04, "highest_NQR_line_MHz": 2.34}}}, "structure": {"cell": {"a": 7.737, "c": 4.045}, "sites": [["La", "2c", "1/3", "2/3", 0], ["Pd", "3g", 0.3919, 0, 0.5], ["Zn", "3f", 0.1881, 0, 0], ["Zn", "3g", 0.7286, 0, 0.5]], "relaxed_in": "r²SCAN", "starting_structure": "a calculated one from the Alexandria database"}, "ground_state": {"method": "r²SCAN", "program": "our DFT code", "energy_above_hull_meV_per_atom": 65, "magnetic_order": "none"}, "notes_on_the_results": {"notes": ["At La, a coarser mesh of k-points changes the gradient by 7%.", "At Pd, Zn1 and Zn2, a coarser mesh of k-points may change the gradient by up to a quarter, or by 0.04 × 10²¹ V/m² where it is small."]}, "run_times": {"this_property": ["Our DFT code, r²SCAN single point with electric field gradients (11 atoms, 1,296 k-points): 22 s on 16 vCPUs (AMD EPYC).", "Our DFT code, r²SCAN single point with electric field gradients (11 atoms, 588 k-points): 31 s on 4 vCPUs (AMD EPYC).", "Together these used 7.9 vCPU-minutes."]}}